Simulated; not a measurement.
{"formula": "ScNi4P2", "space_group": "P4_2/mnm", "property": "electric field gradients and quadrupole couplings", "method": {"name": "r²SCAN", "program": "our DFT code", "known_error": "In our tests on 74 crystals, 83 quadrupole couplings of various elements lay typically 10% from the measured ones, and within 25% four times in five, though small ones can be far off."}, "notes": ["The gradients are for atoms at rest. Vzz is the tensor's principal value of largest size. A coupling is the size of eQVzz/h, for the isotope's tabulated quadrupole moment Q (Stone, IAEA, INDC(NDS)-0833, 2021).", "The gradient at Ni is less sure than the known error says. In our repeats of gradients over 0.3 × 10²¹ V/m² that passed our other checks, our DFT code's and VASP's sizes differed by over a quarter at 17 of 48 sites of Ni and 12 of 44 of Ir, against 4% of all others."], "caution": "Some of these results are doubtful; see the notes after them.", "values": {"sites": {"Sc": {"Vzz_1e21_V_per_m2": -1.68, "asymmetry": 0.6, "Vzz_axis": "at right angles to c (towards a neighbouring P)", "isotope": "45Sc", "quadrupole_coupling_size_MHz": 8.94, "highest_NQR_line_MHz": 1.85}, "Ni": {"Vzz_1e21_V_per_m2": -1.69, "asymmetry": 0.03, "isotope": "61Ni", "quadrupole_coupling_size_MHz": 6.62, "highest_NQR_line_MHz": 3.31}, "P": {"Vzz_1e21_V_per_m2": 1.03, "asymmetry": 0.23}}}, "structure": {"cell": {"a": 6.916, "c": 3.517}, "sites": [["Sc", "2a", 0, 0, 0], ["Ni", "8i", 0.1678, 0.5816, 0], ["P", "4f", 0.2791, 0.2791, 0]], "relaxed_in": "r²SCAN", "starting_structure": "a calculated one, made by putting other elements into a structure from the Materials Project or the Crystallography Open Database and relaxing it with the learned potential PET-OMat"}, "ground_state": {"method": "r²SCAN", "program": "our DFT code", "energy_above_hull_meV_per_atom": 0, "magnetic_order": "none"}, "notes_on_the_results": {"notes": ["At Ni and P, a coarser mesh of k-points may change the gradient by up to a quarter, or by 0.04 × 10²¹ V/m² where it is small."]}, "run_times": {"this_property": ["Our DFT code, r²SCAN single point with electric field gradients (14 atoms, 1,152 k-points): 13 s on 16 vCPUs (AMD EPYC).", "Our DFT code, r²SCAN single point with electric field gradients (14 atoms, 504 k-points): 24 s on 4 vCPUs (AMD EPYC).", "Together these used 5.1 vCPU-minutes."]}}